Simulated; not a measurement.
{"formula": "LaZrOSe2", "space_group": "C2/m", "property": "magnetic ground state among collinear orders", "method": {"name": "r²SCAN", "program": "dft", "known_error": "On metals with no moment on V to Ni or in an f shell in our tests, it told rightly whether a magnet has a net moment or is an antiferromagnet in 4 of 7, gave moments to 7 of 18 that have no magnetic order, and made weak magnets' moments several times too large. Its competing phases and elements may have used any of our builds. Put on one zero, their energies agreed within 0.13 meV per atom in nine of ten, but about one magnetic run in fifty ended in another state."}, "notes": ["The moments are spins alone, and a site's is that within a sphere whose radius is about 0.4 of its atom's shortest bond.", "A label such as Zr1 counts that element's sites, in the structure's order.", "The polarisation is averaged over about 0.1 eV, and is negative since it favours the spin of the negative moments.", "r²SCAN can give a metal moments that are too large, or that the real one lacks, and can choose the wrong order."], "caution": "Some of these results are doubtful; see the notes after them.", "values": {"magnetic_order": "ferrimagnetic", "kind_of_order_is_decided_in_this_method": false, "net_moment_μB_per_formula_unit": 0.0, "site_moments_μB": {"Zr1": [0.33, -0.33], "Zr2": [0.16, -0.16]}, "spin_polarisation_at_fermi_level_percent": -4, "list_of_orders": [{"order": "spins opposed in half of the Zr1–Zr1 pairs at 3.90 Å and 1/4 at 6.39 Å (0.3 μB on only 5/8 of the Zr)", "energy_meV_per_magnetic_atom": -6.1}, {"order": "parallel spins (0.3 μB on only half of the Zr)", "energy_meV_per_magnetic_atom": -3.8}, {"order": "another order (0.3 μB on only half of the Zr)", "energy_meV_per_magnetic_atom": -0.6}]}, "structure": {"cell": {"a": 12.16, "b": 3.911, "c": 9.012, "beta": 92.45}, "sites": [["La", "4i", 0.2298, 0, 0.3064], ["Zr", "2a", 0, 0, 0], ["Zr", "2d", 0, 0.5, 0.5], ["O", "4i", 0.3357, 0, 0.5577], ["Se", "4i", 0.0601, 0, 0.7073], ["Se", "4i", 0.354, 0, 0.9383]], "relaxed_in": "r²SCAN", "starting_structure": "a calculated one from the Open Quantum Materials Database"}, "ground_state": {"method": "r²SCAN", "program": "dft", "energy_above_hull_meV_per_atom": 123}, "notes_on_the_results": {"notes": ["Another order lies about as low in the rougher runs, and the net moment is small, so the kind of order isn't decided.", "By their coarse meshes of k-points, the list's energies can be several meV off.", "Spins are opposed in half of the Zr1–Zr1 pairs at 3.91 Å and in none of the Zr1–Zr2 pairs at 4.91 Å.", "This is the lowest state found from nine collinear starts. The list's distances and energies, per magnetic atom, are from rougher runs with fewer k-points, on the structure relaxed from parallel spins. The order that ends lowest has half of Zr1–Zr1 at 3.90 Å, all of Zr2–Zr2 at 3.90 Å and 1/4 of Zr1–Zr1 at 6.39 Å opposed. With the two compared states relaxed and with the full k-points, this state lies 5.3 meV per magnetic atom below parallel spins. The list leaves out further states, from +2.7 up. The atoms that count as magnetic here are 5/8 of the Zr.", "In its magnetic order, a distortion shifts atoms by up to 0.02 Å, which is averaged out in the structure that is given.", "It isn't a half-metal: the spin of the negative moments has a gap of 0.07 eV, but the bands that touch have opposite spins.", "The ground state's bands, in r²SCAN, touch or overlap only slightly, and that functional can close a real gap."]}}